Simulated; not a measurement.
{"formula": "Ag2Au3Sb", "space_group": "Cmmm", "property": "plasma frequency and Fermi velocity", "method": {"name": "r²SCAN", "program": "The DFT code and BoltzTraP2 26.3.1", "known_error": "In our tests on 28 metals, its plasma frequencies missed the measured ones by 13% in the median and were mostly too high, most of all in the magnets Fe and FeSn, at 1.7 and 2.6 times the measured."}, "notes": ["BoltzTraP2 interpolated the bands from 5704 irreducible k-points. The sums over the Fermi surface are at 300 K, without spin–orbit coupling. The plasma frequency is Drude's, unscreened. All electrons are taken to have one mean free path λ, which isn't calculated. Correlations that make electrons heavier are left out."], "values": {"plasma_frequency_eV": 6.32, "rms_fermi_velocity_1e5_m_per_s": 10.3, "resistivity_times_mean_free_path_1e-16_ohm_m2": 13.1, "lowest_plasma_frequency_eV": 5.87, "highest_plasma_frequency_eV": 6.64, "resistivity_times_mean_free_path_along_best_axis_1e-16_ohm_m2": 12.1, "resistivity_times_mean_free_path_along_worst_axis_1e-16_ohm_m2": 14.9}, "structure": {"cell": {"a": 4.207, "b": 12.994, "c": 4.107}, "sites": [["Ag", "4i", 0, 0.3287, 0], ["Au", "2c", 0.5, 0, 0.5], ["Au", "4j", 0, 0.1721, 0.5], ["Sb", "2a", 0, 0, 0]], "relaxed_in": "r²SCAN", "starting_structure": "a calculated one from the Alexandria database"}, "ground_state": {"method": "r²SCAN", "program": "dft", "energy_above_hull_meV_per_atom": 87, "magnetic_order": "none"}, "notes_on_the_results": {"notes": ["The plasma frequency is 6.64 eV along a, 6.43 along c and 5.87 along b, with a root mean square of 6.32. On their own k-mesh, these sums have 0.27 states per eV and atom at the Fermi level.", "The resistivity times λ is 12.1 × 10⁻¹⁶ Ω m² along a, 12.5 along c and 14.9 along b, with a harmonic mean of 13.1."]}, "run_times": {"this_property": ["r²SCAN single point with band energies (6 atoms, 400 k-points, bands at 122 k-points): 11 s on 4 vCPUs (AMD EPYC).", "r²SCAN single point with band energies, 13 runs (6 atoms, 400 k-points): from 6 s (bands at 320 k-points) to 29 s (bands at 1,141 k-points) on 16 vCPUs, summing to 2.8 min.", "BoltzTraP2, band interpolation and Boltzmann transport, 4 runs (6 atoms, 4 bands): from 12 s (736 irreducible k-points) to 36 s (2,142 irreducible k-points) on 4 vCPUs (Intel Xeon), summing to 78 s.", "BoltzTraP2, band interpolation and Boltzmann transport (6 atoms, 4 bands, 5,704 irreducible k-points): 2.4 min on 32 vCPUs (AMD EPYC).", "Together these used 2.1 vCPU-hours."]}}